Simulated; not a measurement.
{"material": "amorphous Hf₀.₈La₀.₂O₁.₉ on Si₃Ge", "family": "amorphous insulators on silicon, germanium and other cubic channels", "design": {"channel": "Si3Ge", "host": "Hf", "guest": "La", "share": 0.2, "nitrogen": 0}, "what": "one periodic stack of amorphous Hf₀.₈La₀.₂O₁.₉ and Si₃Ge(001), with two interfaces", "formula": "Hf32La8Ge24O92Si64", "method": "A stack is periodic, with two abrupt interfaces on Si₃Ge(001), and has no native oxide, interlayer, hydrogen or fixed charge. The insulator has just enough extra anions to take the electrons of the faces' cut bonds. The channel is an unstrained, ordered cell of eight atoms, and not a random alloy. The insulator was melted and quenched between the faces by the learned potential PET-MAD, with every mass set to 25 u, under restraints that keep the channel whole, its back bonds free of anions, the anions apart and the film unpolarised. Then r²SCAN relaxed it for up to about eight steps at one k-point, with the channel's inner planes held, and lined up the two sides by the potentials at their atoms. The insulator's edges are medians over 6 cells of the glass alone, which PET-MAD quenched and r²SCAN relaxed. They are from PBE0 with 1/ε∞ of exact exchange, in one snapshot of PET-MAD's zero-point and 300 K vibrations. The channel's edges are HSE06's at r²SCAN's lattice, with the valence edge raised as spin–orbit coupling raises r²SCAN's. The code is our DFT code, but for the channel's lattice and spin–orbit shift and the glass's ε∞, which are VASP's.", "check_against_measurements": {"summary": "This method failed its check, against internal photoemission from one group on 12 channels and photoemission from seven groups on silicon. Between channels, a change in the insulator's conduction edge over the channel's valence edge was 0.68 eV off (root mean square), where 0.5 was allowed and predicting no change gives 0.70. A change of insulator was 0.69 eV off for electrons, against 0.64, and 0.87 for holes, against 0.92. Without silica, both were about twice as far off as predicting no change. Against internal photoemission, the conduction edges of insulators other than silica lay 0.5 eV too low on silicon, on average, and 0.5 eV too high on germanium. Barriers for holes were 0.7 eV too high on average, and Al₂O₃'s and HfO₂'s on silicon 0.9 to 2.3 eV too high. Nine of the alloy channels weren't compared, SiGe among them. The channel's gap, which the barrier for electrons subtracts, is unchecked, as are the density, the permittivity and the bonds.", "properties": {}}, "caveats": ["The potential feels no long-range field, and it sets where the ions near the interface end up, and so the interface's dipole. Melting eight pairs again in r²SCAN moved their mean barriers by up to 0.7 eV, and the standard errors leave that out.", "A stack has a gap if r²SCAN gives it over 0.3 eV at its one k-point. The others are averaged in, and the mean is unsound if they are the majority.", "By our own rule, a cell is partly crystallised if its cations' strongest Bragg peak is over half a perfect crystal's. Glassy ones have 0.15 to 0.4 of it, and some lie between.", "The hybrid's gaps of these glasses can miss those of real films by about 2 eV either way. Silica's is 9.9 eV against a measured 8.9 (Afanas'ev and Stesmans, 2000)."], "against_photoemission": "This very pair wasn't compared. In the check's HfO₂ on Si, the insulator's conduction edge over the channel's valence edge is 0.65 eV below the median of 3 series of measurements (whose values span 0.1 eV), and the barrier for holes is 1.12 eV above the median of 6 series of measurements (whose values span 0.6 eV). In the check's Hf₀.₉Si₀.₁O₂ on Si, the insulator's conduction edge over the channel's valence edge is 0.25 eV below one group's measured value, and the barrier for holes is 0.63 eV above one group's measured value. This design may miss by another amount.", "this_stack": {"electron_barrier_ev": 1.956, "hole_barrier_ev": 3.359, "r2scan_gap_at_one_k_point_ev": 1.071}, "mean_of_all_stacks": {"electron_barrier_ev": 1.893, "hole_barrier_ev": 3.417, "percent_with_a_gap": 90.0}, "partly_crystallised": false, "strongest_bragg_peak_of_the_cations": 0.212, "mean_atom_of_the_channel_faces": {"bonds_to_insulator_anions": 2.0, "bonds_to_insulator_cations": 0.0, "bonds_along_the_face": 0.0, "share_with_under_four_bonds": 0.0}, "largest_force_left_ev_angstrom": 0.085, "quench_ps": 14.1, "structure_from_learned_potential": {"lattice_angstrom": [[10.99, 0.0, 0.0], [0.0, 10.99, 0.0], [0.0, 0.0, 31.314]], "sites_fractional": [["Si", 0.9827, 0.9729, 0.4427], ["Si", 0.2776, 0.2622, 0.4392], ["Si", 0.0249, 0.5251, 0.4396], ["Si", 0.2225, 0.7337, 0.4428], ["Si", 0.5141, 0.0285, 0.4374], ["Si", 0.7369, 0.2139, 0.4422], ["Si", 0.4614, 0.4853, 0.4415], ["Si", 0.7825, 0.7646, 0.4426], ["Ge", 0.1246, 0.3695, 0.3988], ["Si", 0.3836, 0.1339, 0.3914], ["Ge", 0.1207, 0.8712, 0.3956], ["Si", 0.3671, 0.6292, 0.397], ["Ge", 0.6257, 0.3756, 0.403], ["Si", 0.8789, 0.1174, 0.3973], ["Ge", 0.6231, 0.8674, 0.4013], ["Si", 0.8849, 0.6311, 0.395], ["Si", 0.9981, 0.2473, 0.3531], ["Ge", 0.2513, 0.0015, 0.3516], ["Si", 0.0014, 0.7509, 0.3493], ["Ge", 0.2473, 0.4996, 0.3516], ["Si", 0.5076, 0.2588, 0.3505], ["Ge", 0.7481, 0.9953, 0.3527], ["Si", 0.4985, 0.7486, 0.3534], ["Ge", 0.7509, 0.5006, 0.3541], ["Si", 0.1236, 0.1264, 0.3071], ["Si", 0.3764, 0.3736, 0.3071], ["Si", 0.1236, 0.6264, 0.3071], ["Si", 0.3764, 0.8736, 0.3071], ["Si", 0.6236, 0.1264, 0.3071], ["Si", 0.8764, 0.3736, 0.3071], ["Si", 0.6236, 0.6264, 0.3071], ["Si", 0.8764, 0.8736, 0.3071], ["Si", 0.9986, 0.0014, 0.2642], ["Si", 0.2514, 0.2486, 0.2642], ["Si", 0.9986, 0.5014, 0.2642], ["Si", 0.2514, 0.7486, 0.2642], ["Si", 0.4986, 0.0014, 0.2642], ["Si", 0.7514, 0.2486, 0.2642], ["Si", 0.4986, 0.5014, 0.2642], ["Si", 0.7514, 0.7486, 0.2642], ["Ge", 0.1236, 0.3736, 0.2203], ["Si", 0.3764, 0.1264, 0.2203], ["Ge", 0.1236, 0.8736, 0.2203], ["Si", 0.3764, 0.6264, 0.2203], ["Ge", 0.6236, 0.3736, 0.2203], ["Si", 0.8764, 0.1264, 0.2203], ["Ge", 0.6236, 0.8736, 0.2203], ["Si", 0.8764, 0.6264, 0.2203], ["Si", 0.9986, 0.2486, 0.1755], ["Ge", 0.2514, 0.0014, 0.1755], ["Si", 0.9986, 0.7486, 0.1755], ["Ge", 0.2514, 0.5014, 0.1755], ["Si", 0.4986, 0.2486, 0.1755], ["Ge", 0.7514, 0.0014, 0.1755], ["Si", 0.4986, 0.7486, 0.1755], ["Ge", 0.7514, 0.5014, 0.1755], ["Si", 0.1236, 0.1264, 0.1316], ["Si", 0.3764, 0.3736, 0.1316], ["Si", 0.1236, 0.6264, 0.1316], ["Si", 0.3764, 0.8736, 0.1316], ["Si", 0.6236, 0.1264, 0.1316], ["Si", 0.8764, 0.3736, 0.1316], ["Si", 0.6236, 0.6264, 0.1316], ["Si", 0.8764, 0.8736, 0.1316], ["Si", 0.003, 0.9958, 0.0904], ["Si", 0.2548, 0.2466, 0.0885], ["Si", 0.9959, 0.4976, 0.0894], ["Si", 0.2596, 0.7452, 0.0911], ["Si", 0.5037, 0.997, 0.0861], ["Si", 0.7535, 0.2494, 0.0876], ["Si", 0.5064, 0.4922, 0.0896], ["Si", 0.7486, 0.7523, 0.0865], ["Ge", 0.1111, 0.3585, 0.0467], ["Si", 0.3887, 0.133, 0.0438], ["Ge", 0.1315, 0.8669, 0.0493], ["Si", 0.3863, 0.6216, 0.0494], ["Ge", 0.6239, 0.3694, 0.0415], ["Si", 0.8815, 0.1182, 0.0475], ["Ge", 0.6219, 0.8686, 0.0365], ["Si", 0.8773, 0.6255, 0.0459], ["Si", 0.0153, 0.2118, 0.0003], ["Ge", 0.2453, 0.0107, 0.0058], ["Si", 0.0336, 0.7204, 0.008], ["Ge", 0.235, 0.5073, 0.0129], ["Si", 0.5323, 0.2232, 0.9937], ["Ge", 0.7572, 0.0148, 0.9955], ["Si", 0.504, 0.7162, 0.996], ["Ge", 0.7317, 0.5232, 0.9994], ["O", 0.2491, 0.8109, 0.4867], ["Hf", 0.3294, 0.5748, 0.9184], ["O", 0.659, 0.3189, 0.7064], ["O", 0.7897, 0.8607, 0.5919], ["O", 0.9437, 0.2511, 0.958], ["O", 0.9734, 0.6886, 0.6464], ["O", 0.6403, 0.5591, 0.7537], ["La", 0.2754, 0.5948, 0.7088], ["O", 0.1302, 0.6215, 0.4575], ["O", 0.0169, 0.9352, 0.8877], ["O", 0.6364, 0.0506, 0.8365], ["O", 0.9359, 0.4206, 0.6531], ["O", 0.2816, 0.0682, 0.7384], ["O", 0.1945, 0.3241, 0.7728], ["O", 0.8599, 0.1821, 0.6644], ["O", 0.3496, 0.9916, 0.6338], ["La", 0.9228, 0.417, 0.9016], ["Hf", 0.9673, 0.793, 0.5965], ["O", 0.8, 0.2346, 0.8808], ["Hf", 0.9182, 0.5815, 0.6942], ["O", 0.5597, 0.1774, 0.5455], ["Hf", 0.2763, 0.3634, 0.6082], ["Hf", 0.5364, 0.5269, 0.5435], ["O", 0.4945, 0.5412, 0.9014], ["O", 0.7357, 0.5737, 0.6663], ["O", 0.2928, 0.4536, 0.9632], ["O", 0.8039, 0.2383, 0.4879], ["Hf", 0.606, 0.8856, 0.8152], ["O", 0.082, 0.2146, 0.8932], ["Hf", 0.4632, 0.0669, 0.5826], ["O", 0.4533, 0.6954, 0.7128], ["O", 0.5428, 0.9174, 0.5676], ["O", 0.0158, 0.2647, 0.7199], ["O", 0.134, 0.2052, 0.6009], ["Hf", 0.5647, 0.4015, 0.7606], ["Hf", 0.8276, 0.2589, 0.726], ["O", 0.6358, 0.7053, 0.8271], ["O", 0.0628, 0.0108, 0.4847], ["Hf", 0.6202, 0.778, 0.5938], ["O", 0.1119, 0.0646, 0.672], ["O", 0.1559, 0.8241, 0.5934], ["O", 0.982, 0.9093, 0.7515], ["Hf", 0.0281, 0.3994, 0.7691], ["O", 0.7332, 0.5172, 0.8665], ["O", 0.8792, 0.413, 0.5634], ["O", 0.0312, 0.6086, 0.9028], ["Hf", 0.3613, 0.8725, 0.9035], ["O", 0.4815, 0.2677, 0.9486], ["O", 0.7807, 0.753, 0.9051], ["Hf", 0.6356, 0.6617, 0.8878], ["O", 0.7532, 0.6828, 0.4847], ["O", 0.0006, 0.7458, 0.8354], ["O", 0.8016, 0.876, 0.8042], ["O", 0.2342, 0.8272, 0.7082], ["Hf", 0.9354, 0.1114, 0.9036], ["O", 0.3689, 0.3723, 0.4544], ["Hf", 0.1778, 0.0056, 0.6112], ["O", 0.4211, 0.999, 0.4763], ["O", 0.0675, 0.5495, 0.7292], ["Hf", 0.315, 0.2498, 0.724], ["O", 0.6286, 0.8523, 0.7439], ["La", 0.5813, 0.3459, 0.8779], ["La", 0.4387, 0.9216, 0.7003], ["Hf", 0.9542, 0.7733, 0.9082], ["O", 0.3757, 0.2896, 0.8681], ["O", 0.4012, 0.4389, 0.5671], ["O", 0.9807, 0.7981, 0.9692], ["Hf", 0.8039, 0.9145, 0.7353], ["O", 0.8771, 0.8747, 0.4571], ["O", 0.1601, 0.4224, 0.5618], ["Hf", 0.132, 0.6145, 0.8435], ["O", 0.5226, 0.8338, 0.8795], ["O", 0.3246, 0.0212, 0.8691], ["O", 0.6613, 0.3467, 0.6088], ["O", 0.6592, 0.3029, 0.803], ["Hf", 0.814, 0.0365, 0.6207], ["O", 0.2372, 0.5607, 0.7957], ["Hf", 0.7881, 0.4676, 0.6167], ["O", 0.625, 0.1183, 0.4529], ["La", 0.2492, 0.6341, 0.5676], ["O", 0.132, 0.1237, 0.9857], ["O", 0.9993, 0.4932, 0.825], ["O", 0.59, 0.7971, 0.6544], ["O", 0.818, 0.9408, 0.675], ["O", 0.9207, 0.078, 0.8388], ["O", 0.9583, 0.473, 0.483], ["Hf", 0.0377, 0.2447, 0.6578], ["O", 0.3911, 0.2253, 0.7876], ["Hf", 0.1383, 0.9633, 0.7255], ["O", 0.7867, 0.4706, 0.9513], ["O", 0.7102, 0.6044, 0.5762], ["Hf", 0.3163, 0.3924, 0.8185], ["O", 0.9005, 0.2753, 0.7886], ["O", 0.8367, 0.0129, 0.9469], ["O", 0.228, 0.1879, 0.4809], ["Hf", 0.6329, 0.6871, 0.7068], ["O", 0.6372, 0.1232, 0.986], ["O", 0.2826, 0.0385, 0.5553], ["La", 0.0344, 0.2834, 0.5332], ["O", 0.3095, 0.9784, 0.9543], ["O", 0.8406, 0.1666, 0.5737], ["O", 0.1369, 0.6249, 0.9911], ["Hf", 0.5674, 0.2372, 0.6557], ["Hf", 0.9901, 0.9236, 0.8189], ["O", 0.259, 0.7281, 0.8853], ["O", 0.6813, 0.4352, 0.5197], ["Hf", 0.2492, 0.9999, 0.495], ["Hf", 0.7127, 0.2636, 0.5442], ["O", 0.4415, 0.9312, 0.7894], ["O", 0.4799, 0.4562, 0.8149], ["O", 0.8589, 0.4506, 0.7398], ["O", 0.6166, 0.6323, 0.9775], ["O", 0.9885, 0.9824, 0.6051], ["La", 0.2728, 0.1999, 0.9204], ["O", 0.7744, 0.0967, 0.7526], ["O", 0.2682, 0.5356, 0.6323], ["O", 0.4732, 0.6776, 0.5718], ["O", 0.6206, 0.0846, 0.6289], ["O", 0.4643, 0.1638, 0.7009], ["Hf", 0.8383, 0.5611, 0.5224], ["Hf", 0.7697, 0.1633, 0.8183], ["O", 0.4799, 0.5612, 0.4855], ["O", 0.9616, 0.6685, 0.5508], ["O", 0.4105, 0.7342, 0.9546], ["O", 0.1593, 0.9763, 0.798], ["O", 0.2361, 0.4817, 0.8741], ["O", 0.214, 0.3145, 0.6723], ["La", 0.8112, 0.618, 0.8002], ["Hf", 0.3284, 0.0575, 0.8053], ["O", 0.8234, 0.7143, 0.7285], ["O", 0.4061, 0.411, 0.7267], ["O", 0.418, 0.2396, 0.6184]]}, "structure_after_r2scan": {"lattice_angstrom": [[10.99, 0.0, 0.0], [0.0, 10.99, 0.0], [0.0, 0.0, 31.314]], "sites_fractional": [["Si", 0.9798, 0.9742, 0.4403], ["Si", 0.2755, 0.2636, 0.4367], ["Si", 0.0239, 0.5267, 0.4375], ["Si", 0.2219, 0.7345, 0.4407], ["Si", 0.5122, 0.0307, 0.4353], ["Si", 0.7345, 0.2155, 0.4404], ["Si", 0.4597, 0.4853, 0.4394], ["Si", 0.7809, 0.7665, 0.4392], ["Ge", 0.1216, 0.3699, 0.3975], ["Si", 0.3833, 0.1361, 0.3898], ["Ge", 0.1194, 0.8726, 0.3947], ["Si", 0.3676, 0.6308, 0.3962], ["Ge", 0.6249, 0.3773, 0.4028], ["Si", 0.8775, 0.12, 0.3966], ["Ge", 0.6195, 0.8679, 0.4006], ["Si", 0.8849, 0.6326, 0.3935], ["Si", 0.997, 0.247, 0.3518], ["Ge", 0.252, 0.0022, 0.351], ["Si", 0.0017, 0.7512, 0.3482], ["Ge", 0.2475, 0.5004, 0.3512], ["Si", 0.5085, 0.2601, 0.3498], ["Ge", 0.7476, 0.9955, 0.3523], ["Si", 0.4981, 0.7484, 0.3522], ["Ge", 0.751, 0.5008, 0.3533], ["Si", 0.1236, 0.1264, 0.3071], ["Si", 0.3764, 0.3736, 0.3071], ["Si", 0.1236, 0.6264, 0.3071], ["Si", 0.3764, 0.8736, 0.3071], ["Si", 0.6236, 0.1264, 0.3071], ["Si", 0.8764, 0.3736, 0.3071], ["Si", 0.6236, 0.6264, 0.3071], ["Si", 0.8764, 0.8736, 0.3071], ["Si", 0.9986, 0.0014, 0.2642], ["Si", 0.2514, 0.2486, 0.2642], ["Si", 0.9986, 0.5014, 0.2642], ["Si", 0.2514, 0.7486, 0.2642], ["Si", 0.4986, 0.0014, 0.2642], ["Si", 0.7514, 0.2486, 0.2642], ["Si", 0.4986, 0.5014, 0.2642], ["Si", 0.7514, 0.7486, 0.2642], ["Ge", 0.1236, 0.3736, 0.2203], ["Si", 0.3764, 0.1264, 0.2203], ["Ge", 0.1236, 0.8736, 0.2203], ["Si", 0.3764, 0.6264, 0.2203], ["Ge", 0.6236, 0.3736, 0.2203], ["Si", 0.8764, 0.1264, 0.2203], ["Ge", 0.6236, 0.8736, 0.2203], ["Si", 0.8764, 0.6264, 0.2203], ["Si", 0.9986, 0.2486, 0.1755], ["Ge", 0.2514, 0.0014, 0.1755], ["Si", 0.9986, 0.7486, 0.1755], ["Ge", 0.2514, 0.5014, 0.1755], ["Si", 0.4986, 0.2486, 0.1755], ["Ge", 0.7514, 0.0014, 0.1755], ["Si", 0.4986, 0.7486, 0.1755], ["Ge", 0.7514, 0.5014, 0.1755], ["Si", 0.1236, 0.1264, 0.1316], ["Si", 0.3764, 0.3736, 0.1316], ["Si", 0.1236, 0.6264, 0.1316], ["Si", 0.3764, 0.8736, 0.1316], ["Si", 0.6236, 0.1264, 0.1316], ["Si", 0.8764, 0.3736, 0.1316], ["Si", 0.6236, 0.6264, 0.1316], ["Si", 0.8764, 0.8736, 0.1316], ["Si", 0.0009, 0.9977, 0.0901], ["Si", 0.2516, 0.2492, 0.088], ["Si", 0.9944, 0.4986, 0.0892], ["Si", 0.2568, 0.7483, 0.0903], ["Si", 0.5015, 0.9992, 0.0857], ["Si", 0.7506, 0.2517, 0.0873], ["Si", 0.5034, 0.4945, 0.0889], ["Si", 0.7464, 0.7537, 0.0864], ["Ge", 0.1081, 0.3614, 0.0453], ["Si", 0.3842, 0.1349, 0.043], ["Ge", 0.1276, 0.8698, 0.0476], ["Si", 0.3818, 0.6229, 0.0478], ["Ge", 0.6204, 0.3717, 0.04], ["Si", 0.8777, 0.1201, 0.0472], ["Ge", 0.6194, 0.8716, 0.0355], ["Si", 0.8746, 0.6269, 0.0458], ["Si", 0.0094, 0.2144, 0.9996], ["Ge", 0.2401, 0.0152, 0.0047], ["Si", 0.0276, 0.7232, 0.0068], ["Ge", 0.2297, 0.5105, 0.0111], ["Si", 0.5253, 0.2257, 0.9927], ["Ge", 0.751, 0.0215, 0.9951], ["Si", 0.5023, 0.7184, 0.9951], ["Ge", 0.7303, 0.5268, 0.9988], ["O", 0.2473, 0.8116, 0.4849], ["Hf", 0.3235, 0.5809, 0.9177], ["O", 0.6538, 0.3224, 0.7045], ["O", 0.7833, 0.8668, 0.5897], ["O", 0.937, 0.2528, 0.9571], ["O", 0.9599, 0.6884, 0.6423], ["O", 0.6341, 0.5648, 0.7514], ["La", 0.2707, 0.6013, 0.7075], ["O", 0.1313, 0.6205, 0.4553], ["O", 0.01, 0.9402, 0.8867], ["O", 0.6318, 0.0569, 0.8336], ["O", 0.929, 0.4239, 0.6512], ["O", 0.2772, 0.0755, 0.7368], ["O", 0.1901, 0.3281, 0.7705], ["O", 0.856, 0.1853, 0.6623], ["O", 0.3447, 0.9973, 0.6319], ["La", 0.9175, 0.4207, 0.9002], ["Hf", 0.9605, 0.798, 0.5939], ["O", 0.7925, 0.2401, 0.8791], ["Hf", 0.9111, 0.5857, 0.6926], ["O", 0.5558, 0.1821, 0.5429], ["Hf", 0.2702, 0.3697, 0.6057], ["Hf", 0.5324, 0.5304, 0.5419], ["O", 0.4875, 0.544, 0.9002], ["O", 0.7274, 0.5781, 0.6645], ["O", 0.2821, 0.4561, 0.9603], ["O", 0.8004, 0.2428, 0.4863], ["Hf", 0.6001, 0.8909, 0.814], ["O", 0.0725, 0.2213, 0.8919], ["Hf", 0.4578, 0.0729, 0.5806], ["O", 0.4482, 0.7025, 0.7101], ["O", 0.5373, 0.9238, 0.5653], ["O", 0.0116, 0.2714, 0.7176], ["O", 0.1288, 0.2094, 0.5984], ["Hf", 0.5598, 0.4066, 0.7585], ["Hf", 0.8229, 0.2636, 0.7236], ["O", 0.6274, 0.709, 0.8253], ["O", 0.0591, 0.0121, 0.4825], ["Hf", 0.6141, 0.784, 0.5916], ["O", 0.1076, 0.0693, 0.6702], ["O", 0.1494, 0.8275, 0.5913], ["O", 0.9768, 0.9183, 0.7504], ["Hf", 0.0237, 0.4046, 0.767], ["O", 0.7242, 0.5207, 0.8648], ["O", 0.8731, 0.4183, 0.5611], ["O", 0.0269, 0.6118, 0.9004], ["Hf", 0.3569, 0.8772, 0.9025], ["O", 0.4728, 0.2693, 0.9471], ["O", 0.7772, 0.7549, 0.9004], ["Hf", 0.6278, 0.666, 0.8863], ["O", 0.7492, 0.6839, 0.481], ["O", 0.0006, 0.7516, 0.8331], ["O", 0.7965, 0.8775, 0.8026], ["O", 0.2273, 0.8347, 0.7068], ["Hf", 0.9271, 0.1152, 0.9027], ["O", 0.3652, 0.3744, 0.4523], ["Hf", 0.1731, 0.0095, 0.6094], ["O", 0.4163, 0.0012, 0.4734], ["O", 0.0631, 0.5525, 0.7256], ["Hf", 0.3102, 0.2556, 0.7214], ["O", 0.6236, 0.8586, 0.7418], ["La", 0.574, 0.3489, 0.8765], ["La", 0.4335, 0.9282, 0.6991], ["Hf", 0.9496, 0.7762, 0.9064], ["O", 0.3677, 0.2881, 0.8649], ["O", 0.3948, 0.4444, 0.5643], ["O", 0.9688, 0.7959, 0.9677], ["Hf", 0.7993, 0.9206, 0.7341], ["O", 0.8725, 0.8775, 0.4546], ["O", 0.1546, 0.4283, 0.5596], ["Hf", 0.1285, 0.6188, 0.8418], ["O", 0.5185, 0.8404, 0.8776], ["O", 0.3197, 0.0238, 0.8673], ["O", 0.6569, 0.3539, 0.6066], ["O", 0.6563, 0.3107, 0.8008], ["Hf", 0.809, 0.0406, 0.619], ["O", 0.2302, 0.5649, 0.7929], ["Hf", 0.7838, 0.4753, 0.615], ["O", 0.6246, 0.1179, 0.4514], ["La", 0.2447, 0.6399, 0.5651], ["O", 0.1254, 0.1264, 0.9839], ["O", 0.994, 0.4993, 0.8226], ["O", 0.5846, 0.8024, 0.6519], ["O", 0.814, 0.9463, 0.6736], ["O", 0.9129, 0.0813, 0.8375], ["O", 0.9553, 0.4762, 0.4809], ["Hf", 0.0337, 0.2481, 0.656], ["O", 0.3901, 0.2327, 0.7843], ["Hf", 0.1337, 0.971, 0.7248], ["O", 0.7857, 0.4774, 0.9502], ["O", 0.7056, 0.6111, 0.5737], ["Hf", 0.3115, 0.3975, 0.8164], ["O", 0.8976, 0.2788, 0.7862], ["O", 0.8278, 0.0162, 0.9456], ["O", 0.2242, 0.1883, 0.4779], ["Hf", 0.6281, 0.6937, 0.705], ["O", 0.6309, 0.1272, 0.9832], ["O", 0.2778, 0.0428, 0.5533], ["La", 0.0264, 0.2879, 0.5313], ["O", 0.302, 0.9834, 0.9524], ["O", 0.8369, 0.1715, 0.572], ["O", 0.1318, 0.6291, 0.9889], ["Hf", 0.5627, 0.2429, 0.6532], ["Hf", 0.9866, 0.9294, 0.8177], ["O", 0.2541, 0.7342, 0.8839], ["O", 0.677, 0.4389, 0.5176], ["Hf", 0.2453, 0.0023, 0.4931], ["Hf", 0.7084, 0.2687, 0.5428], ["O", 0.4374, 0.9403, 0.787], ["O", 0.4743, 0.4609, 0.8128], ["O", 0.8544, 0.4552, 0.738], ["O", 0.6147, 0.6357, 0.9758], ["O", 0.9833, 0.9869, 0.6033], ["La", 0.2657, 0.2021, 0.919], ["O", 0.7695, 0.1023, 0.7507], ["O", 0.264, 0.5406, 0.63], ["O", 0.4684, 0.6833, 0.5686], ["O", 0.6157, 0.0903, 0.6268], ["O", 0.4581, 0.1689, 0.6977], ["Hf", 0.8339, 0.5659, 0.5197], ["Hf", 0.7655, 0.171, 0.8164], ["O", 0.4776, 0.5615, 0.4835], ["O", 0.9546, 0.6768, 0.5472], ["O", 0.4105, 0.7395, 0.953], ["O", 0.1544, 0.9856, 0.7962], ["O", 0.2357, 0.488, 0.8718], ["O", 0.2096, 0.3195, 0.6697], ["La", 0.8041, 0.6246, 0.7998], ["Hf", 0.3251, 0.0662, 0.8039], ["O", 0.8194, 0.7198, 0.7265], ["O", 0.4025, 0.4169, 0.7235], ["O", 0.4145, 0.2468, 0.6156]]}, "definitions": "The barrier for holes is the channel's valence edge less the insulator's, and that for electrons is the insulator's conduction edge less the channel's. By our own rule, the glass's valence edge passes over one filled level for every 20 anions, which in oxides usually puts it 0.2 to 0.7 eV under the highest, and with nitrogen can put it further. Its conduction edge passes over up to as many empty levels that are spread over fewer than ten atoms.", "run_times": ["r²SCAN and HSE06 on the channel's crystal in our DFT code (8 atoms): 120 s on 16 vCPUs (Intel Xeon).", "melt, quench and vibrations of the glass with PET-MAD, 6 runs (87 atoms): 775 to 842 s each on 4 vCPUs (Intel Xeon).", "r²SCAN relaxation of the glass in our DFT code, 6 runs (87 atoms): 113 to 552 s each on 16 vCPUs (AMD EPYC, Intel Xeon).", "levels of the glass in our DFT code, once with HSE06 and twice with dielectric-dependent PBE0, 6 runs (87 atoms): 281 to 565 s each on 16 vCPUs (AMD EPYC).", "melt and quench of the insulator on the channel with PET-MAD, 10 runs (220 atoms): 665 to 1,392 s each on 16 vCPUs (AMD EPYC, Intel Xeon).", "r²SCAN relaxation of the stack in our DFT code, 10 runs (220 atoms): 301 to 466 s each on 16 vCPUs (AMD EPYC, Intel Xeon)."]}